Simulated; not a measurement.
{"formula": "GdBiV2O8", "space_group": "I-4m2", "property": "Bader charges", "method": {"name": "r²SCAN, with Bader's analysis of the density", "program": "our DFT code", "known_error": "In our tests on over 100 crystals, our DFT code's and VASP's mean charges of an element differed by 0.01 e in the median, and by about 0.3 e at most, in perchlorates, where our DFT code's match a calculation with all the electrons."}, "notes": ["A Bader charge is not an oxidation state: in a salt it's usually smaller, and in an alloy it also counts how the atoms share the space.", "Our own script averages the atoms' charges, and gives any maximum of the density on a bond between two like atoms of a non-metal or metalloid to those atoms.", "The values leave out spin–orbit coupling.", "The remaining notes are on the crystal's structure and ground state.", "r²SCAN can choose the wrong magnetic order, or give one to a crystal that really has none."], "caution": "The crystal's structure or ground state is in some doubt; see the notes after the results.", "values": {"mean_charges_e": {"Gd": 2.26, "Bi": 2.16, "V": 2.26, "O": -1.12}, "mean_basin_volumes_Å3": {"Gd": 14.1, "Bi": 16.0, "V": 7.5, "O": 15.4}}, "structure": {"cell": {"a": 7.261, "c": 6.39}, "sites": [["Gd", "2a", 0, 0, 0], ["Bi", "2c", 0, 0.5, 0.25], ["V", "2b", 0, 0, 0.5], ["V", "2d", 0, 0.5, 0.75], ["O", "8i", 0.1798, 0, 0.6726], ["O", "8i", 0.3168, 0, 0.0811]], "relaxed_in": "r²SCAN", "starting_structure": "a calculated one, made by putting other elements into a structure from the Materials Project or the Crystallography Open Database and relaxing it with the learned potential PET-OMat"}, "ground_state": {"method": "r²SCAN", "program": "our DFT code", "energy_above_hull_meV_per_atom": 2, "magnetic_order": "ferromagnetic", "kind_of_order_is_decided_in_this_method": false}, "notes_on_the_results": {"notes": ["The remaining notes are on the crystal's structure and ground state.", "The magnetic order is undecided, since the lowest states are too close to rank with confidence.", "Without spin–orbit coupling, a wide gap in r²SCAN of an oxide of Bi is typically within about 10% of the measured edge of absorption."]}, "run_times": {"this_property": ["Our DFT code, r²SCAN single point with Bader charges (12 atoms, 256 k-points, spin-polarised): 2.1 min on 4 vCPUs (Intel Xeon)."]}}